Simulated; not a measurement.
{"formula": "Hf3GeAs2", "space_group": "Immm", "property": "electric field gradients and quadrupole couplings", "method": {"name": "r²SCAN", "program": "dft", "known_error": "In our tests on 74 crystals, 83 quadrupole couplings of various elements lay typically 10% from the measured ones, and within 25% four times in five, though small ones can be far off."}, "notes": ["The gradients are for atoms at rest. Vzz is the tensor's principal value of largest size. A coupling is the size of eQVzz/h, for the isotope's tabulated quadrupole moment Q (Stone, IAEA, INDC(NDS)-0833, 2021). A site's number counts its element's sites in the structure's order.", "Spin–orbit coupling is left out, which can move the gradients at and beside Hf. In our tests it moved some heavy elements' by next to nothing, and Bi's in Bi₂Se₃ by over half."], "caution": "Some of these results are doubtful; see the notes after them.", "values": {"sites": {"Hf1": {"Vzz_1e21_V_per_m2": -8.09, "asymmetry": 0.04, "isotope": "177Hf", "quadrupole_coupling_size_MHz": 659, "highest_NQR_line_MHz": 141}, "Hf2": {"Vzz_1e21_V_per_m2": 3.49, "asymmetry": 0.07, "isotope": "177Hf", "quadrupole_coupling_size_MHz": 284, "highest_NQR_line_MHz": 60.9}, "Ge": {"Vzz_1e21_V_per_m2": 1.26, "asymmetry": 0.11, "isotope": "73Ge", "quadrupole_coupling_size_MHz": 5.97, "highest_NQR_line_MHz": 0.994}, "As": {"Vzz_1e21_V_per_m2": -1.02, "asymmetry": 0.11, "Vzz_axis": "along b (towards a neighbouring Hf)", "isotope": "75As", "quadrupole_coupling_size_MHz": 7.67, "highest_NQR_line_MHz": 3.84}}}, "structure": {"cell": {"a": 3.822, "b": 5.4, "c": 11.48}, "sites": [["Hf", "2a", 0, 0, 0], ["Hf", "4i", 0, 0, 0.3368], ["Ge", "2d", 0.5, 0, 0.5], ["As", "4j", 0.5, 0, 0.1675]], "relaxed_in": "r²SCAN", "starting_structure": "a calculated one from the Alexandria database"}, "ground_state": {"method": "r²SCAN", "program": "dft", "energy_above_hull_meV_per_atom": 46, "magnetic_order": "none"}, "notes_on_the_results": {"notes": ["By Löwdin's projections, As's p orbital along the axis of Vzz holds 1.31 electrons, and the two across it 1.30 each on average. These counts move charge from anions to cations, so they compare only between sites with like neighbours, and to about 0.03 electron. In our tests an imbalance of under 0.2 electron followed the gradient poorly.", "At Hf1, Hf2 and Ge, a coarser mesh of k-points may change the gradient by up to a quarter, or by 0.04 × 10²¹ V/m² where it is small."]}, "run_times": {"this_property": ["r²SCAN single point with electric field gradients (6 atoms, 3,087 k-points): 26 s on 16 vCPUs (AMD EPYC).", "r²SCAN single point with electric field gradients (6 atoms, 1,536 k-points): 47 s on 4 vCPUs (AMD EPYC).", "r²SCAN single point (6 atoms, 960 k-points): 43 s on 4 vCPUs (AMD EPYC).", "Together these used 13 vCPU-minutes."]}}